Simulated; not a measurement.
{"formula": "Bi2Fe4O9", "space_group": "Pbam", "property": "relaxed structure and formation energy", "method": {"name": "r²SCAN+U (U = 2.5 eV on Fe)", "program": "dft", "known_error": "On oxides and halides with a U in our tests, it missed measured formation enthalpies by 0.03 eV per atom and volumes by 1% on average. Its competing phases and elements may have used any of our builds. Put on one zero, their energies agreed within 0.13 meV per atom in nine of ten, but about one magnetic run in fifty ended in another state."}, "notes": ["The values with spin–orbit coupling rest on a further run, with no atom moved and the spins started along c. All the others leave it out. In our tests on four compounds of Pb, formation energies lay 0.12 eV per atom below measured enthalpies on average without the coupling, and 0.03 below with it.", "The hull is built from a list of measured and predicted phases of these elements, in the same method. Most of those were relaxed by a learned potential and then loosely by DFT, which in a few left the potential's cell as it was.", "The energies of the metals with a U, and of O₂, F₂ and Cl₂, each have a shift that is fitted to measured formation enthalpies.", "A label such as Fe1 counts that element's sites, in the structure's order.", "The formation energy is relative to rhombohedral Bi, Fe's fitted energy and O₂'s fitted energy.", "Our list of phases has no other structure of this formula, so none was compared.", "Its gap is called direct or indirect in the zone of the magnetic cell, which is twice as large as the crystal's primitive cell and folds its bands.", "In our tests on oxides, the gap in r²SCAN with a U missed measured ones by 0.5 eV on average, and was about as often too wide as too narrow.", "r²SCAN+U can choose the wrong magnetic order, or give one to a crystal that really has none."], "structure": {"cell": {"a": 8.036, "b": 8.462, "c": 6.036}, "sites": [["Bi", "4g", 0.1796, 0.3245, 0], ["Fe", "4e", 0, 0, 0.2592], ["Fe", "4h", 0.1474, 0.6637, 0.5], ["O", "2d", 0, 0.5, 0.5], ["O", "4g", 0.1503, 0.0692, 0], ["O", "4h", 0.134, 0.0931, 0.5], ["O", "8i", 0.1304, 0.7938, 0.2415]], "relaxed_in": "r²SCAN+U (U = 2.5 eV on Fe)", "before_relaxation": {"source": "a calculated one from the Materials Project", "space_group": "Pnma", "cell": {"a": 8.625, "b": 12.261, "c": 8.054}, "sites": [["Bi", "8d", 0.1769, 0.0071, 0.1782], ["Fe", "4c", 0.1739, 0.25, 0.8582], ["Fe", "4c", 0.3392, 0.25, 0.3515], ["Fe", "8d", 0.0016, 0.1283, 0.5063], ["O", "4c", 0.0166, 0.25, 0.0175], ["O", "4c", 0.0921, 0.25, 0.64], ["O", "4c", 0.4001, 0.25, 0.1237], ["O", "8d", 0.0664, 0.5036, 0.652], ["O", "8d", 0.202, 0.6187, 0.3625], ["O", "8d", 0.2096, 0.1222, 0.3777]]}}, "values": {"formation_energy_eV_per_atom": -1.592, "energy_above_hull_meV_per_atom": 0, "band_gap_eV": 2.6, "gap_is_direct": false, "least_direct_gap_eV": 2.61, "density_g_per_cm3": 6.35, "volume_Å3_per_atom": 13.68, "magnetic_order": "antiferromagnetic", "kind_of_order_is_decided_in_this_method": true, "net_moment_μB_per_formula_unit": 0.0, "formation_energy_with_spin_orbit_eV_per_atom": -1.536, "band_gap_with_spin_orbit_eV": 2.54, "dimensions_of_bonding": 3, "is_polar": false, "nearest_neighbours_Å": {"Fe–O": 1.82, "Bi–O": 2.13}, "neighbours": {"Bi": "4 O (2 at 2.13, 1 at 2.17 and 1 at 2.48 Å) [BiO₄, all to one side, with angles of 73, 87, 88 and 153°]", "Fe1": "6 O (2 at 1.97, 2 at 2.04 and 2 at 2.06 Å) [FeO₆ octahedron, angles 81 to 97°]", "Fe2": "4 O (1 at 1.82, 1 at 1.86 and 2 at 1.91 Å) [FeO₄ tetrahedron, angles 105 to 113°]", "O1": "2 Fe at 1.82 Å (180° apart)", "O2": "2 Fe at 2.06 Å and 2 Bi at 2.17 and 2.48 Å", "O3": "3 Fe (1 at 1.86 and 2 at 1.97 Å)", "O4": "2 Fe at 1.91 and 2.04 Å and 1 Bi at 2.13 Å"}, "shortest_distances_of_other_pairs_Å": {"Fe–Fe": 2.91, "Bi–Fe": 3.36}, "lowest_mixture_of_other_formulas": [{"formula": "Fe2O3", "space_group": "R-3c", "share_of_atoms": 0.667, "formation_energy_eV_per_atom": -1.703, "structure_is_from": "the Materials Project"}, {"formula": "Bi2O3", "space_group": "P2_1/c", "share_of_atoms": 0.333, "formation_energy_eV_per_atom": -1.373, "structure_is_from": "the Materials Project"}], "energy_above_that_mixture_meV_per_atom": 0}, "measured": ["Measured at an unlisted temperature: a = 7.905 Å, b = 8.428 Å and c = 6.005 Å (Niizeki and Wachi, Zeitschrift für Kristallographie 127, 173, 1968; COD 9008148). The relaxed volume is 2.6% larger. In the measured cell, the relaxed fractional coordinates put every atom within 0.15 Å of its measured place.", "The measured magnetic order is antiferromagnetic, in a noncollinear pattern, by neutron diffraction (quoted by Beauvois et al., arXiv:1909.09573, 2019).", "The measured Néel temperature is 238 K (quoted by Verseils et al., arXiv:2104.09384, 2021).", "The measured direction of the moments is perpendicular to the 6.0 Å axis, by neutron diffraction (quoted by Beauvois et al., arXiv:1909.09573, 2019).", "The measured pressure of the first change of structure is about 7 GPa, to a Pbnm structure with the 6.0 Å axis doubled, at room temperature, by x-ray diffraction (quoted by Verseils et al., arXiv:2104.09384, 2021).", "The measured elastic constants include C₁₁ = 106.7 GPa, C₁₂ = 63.5 GPa, C₁₃ = 59.8 GPa, C₃₃ = 183.7 GPa, C₄₄ = 53.7 GPa and C₆₆ = 63.8 GPa, at 295 K, by resonant ultrasound spectroscopy, on a single crystal (Krenzel et al., International Journal of Materials Research, 2012). In a magnet, the spins and their domains can soften a measured modulus. In this crystal's measurements the axes have been renamed where needed, so that they should be the calculated cell's. The papers may name them otherwise.", "A real order can be non-collinear, or repeat over a longer distance than any of the few arrangements that are calculated.", "Measured: band gap 2.1 eV (approximate value).", "Measured: density 6.51 g/cm³ (orthorhombic, ceramic).", "Measured: density 6530 kg/m³.", "Measured: density 6530 kg/m³, or 6.53 g/cm³.", "Measured: optical gap 2.13 eV (mullite-type, powder, direct transition, calcined above 873 K, diffuse reflectance).", "Measured on Bi2Fe4O9 (Pbam): smallest direct gap 2.8 eV (film, optical).", "Measured: volume 13.43 Å³/atom (diffraction).", "Measured: volume 13.34 Å³/atom (diffraction)."], "notes_on_the_results": {"notes": ["DFT reaches this structure both by itself and after a learned potential has taken the relaxation's first steps. No distortion of lower symmetry was looked for, except any that an order of spins or orbitals brings, so the crystal may be unstable against one.", "The crystal's relaxation began in space group Pnma with 60 atoms in the primitive cell, and ended within 0.03 Å of the higher symmetry of space group Pbam.", "Through its 4 O, Bi shares edges with 2 Fe, and corners with 2 Bi (Bi–O–Bi 140°) and 4 Fe. Through its 6 O, Fe1 shares edges with 2 Bi and 2 Fe, and corners with 2 Bi and 4 Fe (Fe–O–Fe 119 to 130°). Through its 4 O, Fe2 shares corners with 2 Bi and 5 Fe (Fe–O–Fe 119 to 180°).", "The relaxed crystal is itself among the listed phases, one from the Materials Project, and the Materials Project or the COD lists a sample in its space group.", "In its magnetic order, a distortion shifts atoms by up to 0.01 Å, which is averaged out in the structure that is given. Before that averaging, Fe1 has 6 O at 1.97 to 2.07 Å.", "Occupations of the d shells' natural orbitals, out of 1 for each spin, with U = 2.5 eV on Fe: Fe2, majority 0.99 × 5 and minority 0.23, 0.21, 0.20, 0.12 × 2; Fe1, majority 1.00 × 3, 0.99 × 2 and minority 0.28, 0.25, 0.10, 0.09, 0.08."]}, "run_times": {"relaxation_and_ground_state": ["The learned potential PET-OMat, first guess at the structure, which DFT may not use (60 atoms): 9 s on 4 vCPUs (Intel Xeon).", "r²SCAN+U single point, 90 runs: from 11 s to 61 s (both of those: 60 atoms, 18 k-points, spin-polarised, light settings) on 16 vCPUs, summing to 52 min.", "r²SCAN+U relaxation, 6 runs (spin-polarised): from 42 s (60 atoms, 8 k-points, 6 steps) to 5.1 min (120 atoms, 8 k-points, 7 steps) on 16 vCPUs, summing to 17 min.", "r²SCAN+U single point with band energies, 3 runs (60 atoms, spin-polarised): from 32 s (8 k-points, bands at 10 k-points) to 2.5 min (54 k-points, bands at 40 k-points) on 16 vCPUs (AMD EPYC), summing to 4.8 min.", "r²SCAN+U+SOC single point with band energies (60 atoms, 8 k-points, bands at 10 k-points): 9.9 min on 32 vCPUs (AMD EPYC).", "Together these used 25 vCPU-hours."]}}